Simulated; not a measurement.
{"formula": "VPt2", "space_group": "Immm", "property": "relaxed structure and ground state", "method": {"name": "r²SCAN-L", "program": "VASP 6.6.1", "in_general": "The crystal is relaxed with density functional theory in VASP, a plane-wave PAW code, using r²SCAN-L, a meta-GGA functional that takes the density's Laplacian in place of the orbitals' kinetic energy, with spin. DFT starts from a learned potential's guess (PET-MAD or PET-OMat) where that lies near the starting structure, and from the starting structure too where the guess goes far. A few collinear magnetic orders are tried wherever a moment survives, and the relaxation keeps the starting symmetry unless such an order lowers it. All this is at 0 K, for perfectly ordered crystals, without zero-point energy, spin–orbit coupling, a Hubbard U or long-range dispersion forces. VASP gives the energies, forces and stresses, and our own optimiser moves the atoms and the cell, with the stress corrected for the finite cutoff. With moments it converges badly in VASP at these settings. In our tests on 16 small magnets a tenth of its runs failed, and only four crystals had a result after four or more hours on 16 CPUs. Four elements that it doesn't take here converged in it to energies that seem too low by over 0.1 eV per atom, and a compound could do the same.", "caveats": ["In our tests this functional took one or more elements, which it isn't run on, to energies that seem too low by over 0.1 eV per atom. A compound could do the same."]}, "structure": {"cell": {"a": 2.746, "b": 3.802, "c": 8.451}, "sites": [["V", "2a", 0, 0, 0], ["Pt", "4i", 0, 0, 0.3403]], "relaxed_in": "r²SCAN-L", "starting_structure": "a measured one from the Crystallography Open Database", "before_relaxation": {"space_group": "Immm", "cell": {"a": 2.73, "b": 3.8, "c": 8.323}, "sites": [["V", "2a", 0, 0, 0], ["Pt", "4i", 0, 0, 0.341]]}}, "values": {"volume_Å3_per_atom": 14.71, "density_g_per_cm3": 16.6, "formation_energy_eV_per_atom": -0.54, "band_gap_eV": 0.0, "magnetic_order": "none"}, "measured": ["Measured at an unlisted temperature: a = 2.730 Å, b = 3.800 Å and c = 8.323 Å (Giessen and Grant, Journal of the Less-Common Metals 8, 114, 1965; COD 1538092). The relaxed volume is 2.2% larger. In the measured cell, the relaxed fractional coordinates put every atom within 0.01 Å of its measured place."], "notes_on_the_results": {"notes": ["Relaxed VPt₂: space group Immm, 3 atoms in the primitive cell, 14.71 Å³ per atom, 16.60 g/cm³", "Neighbours: V has 10 Pt (8 at 2.71 and 2 at 2.88 Å) and 2 V at 2.75 Å [cuboctahedron]. Pt has 7 Pt (1 at 2.70, 2 at 2.75 and 4 at 2.80 Å) and 5 V (4 at 2.71 and 1 at 2.88 Å) [cuboctahedron].", "Formation energy: −0.540 eV per atom, from bcc V (space group Im-3m) and fcc Pt (space group Fm-3m).", "Magnetism: no moments. No lower state came from starting with parallel or opposed spins.", "Band gap (r²SCAN-L): none, so it is a metal. The density of states at the Fermi level, averaged over about 0.1 eV, is 0.71 per eV per atom."]}, "run_times": {"this_calculation": ["VASP, r²SCAN-L single point, 11 runs (light settings): from 71 s (3 atoms, 540 k-points) to 5.3 min (6 atoms, 270 k-points, spin-polarised) on 4 vCPUs, summing to 33 min.", "VASP, r²SCAN-L single point, 4 runs (6 atoms, 288 k-points, spin-polarised, light settings): 2.2 to 3.6 min each on 16 vCPUs, summing to 11 min.", "The learned potential PET-OMat, finite-difference Hessian to precondition DFT's relaxation, 2 runs (3 atoms): 7 to 12 s each on 4 vCPUs (AMD EPYC).", "VASP, r²SCAN-L relaxation, 2 runs (3 atoms): 1.7 min (480 k-points, 3 steps) and 3.7 min (2,560 k-points, 4 steps) on 16 vCPUs (Intel Xeon).", "VASP, r²SCAN-L single point with band energies (3 atoms, 960 k-points, bands at 408 k-points): 76 s on 16 vCPUs (Intel Xeon).", "Together these used 6.9 vCPU-hours."]}}